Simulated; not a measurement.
{"property": "core-level binding energies and their shifts (XPS)", "surface": "bare Ru(0001)", "species": "HCl (hydrogen chloride), after a reaction on the surface. It is split into Cl (bonded to the surface's Ru) and H (bonded to the surface's Ru). Within the adsorbate 1 Cl–H bond opened.", "structure_from": "r²SCAN+rVV10 in our DFT code relaxed it, after a search with a learned potential. That search was for the whole adsorbate and met this product on the way, so other products may lie lower, and the barrier to it wasn't calculated. In that functional it lies at -2.61 eV from the clean slab and the free adsorbate.", "series": ["Core levels of the products of the adsorption of the hydrides of Si, P, S and Cl on bare Ru(0001), changing the element", "Core levels of the products of the adsorption of the hydrogen halides on bare Ru(0001), changing the halogen", "Core levels of the products of the adsorption of chlorinating gases on bare Ru(0001), changing the gas", "Core levels of the products of the adsorption of HCl on the close-packed faces of bare metals, changing the metal", "Core levels of the products of the adsorption of HCl on the metals, nitrides and oxides that meet in selective deposition, changing the surface", "Core levels of the products of the adsorption of HCl on Ru(0001), changing how the surface is ended"], "slab": "The slab was cut from the bulk crystal, with 4 atomic layers. The lowest 2 are held at the bulk's places. Here its cell has 64 Ru, Cl and H in all, on 1.01 nm², which makes 0.99 of the added species per nm².", "definition": "A binding energy is the energy that takes one electron out of that atom's core shell, with the other electrons relaxed and the nuclei held, as in the main line of an X-ray photoelectron spectrum (XPS). It counts from the Fermi level. For a shift from a gas, the clean face's work function is added. A shift is this line less the other, so that a positive one is a higher binding energy. Its initial-state part is the change in the depth of the shell's Kohn–Sham level without a hole, and its final-state part is the rest, which is negative where the hole is better screened. Satellites, multiplets and vibrations are left out.", "method": "Plane-wave PAW DFT in VASP 6.6.1, in r²SCAN, RPBE and PBEsol, all on that one structure, with a cutoff of 450 eV, real-space projectors, Gaussian smearing of 0.15 eV, a shifted 3×3 mesh, and the Coulomb kernel cut off across the vacuum. The PAW files are Ru, Cl_GW and H. Each energy is the difference of two self-consistent total energies, with and without the hole (ΔSCF). The hole is spherical and has no spin, and the rest of the core is frozen. The runs have no spin. The electron goes to the Fermi level. Our own classical correction, for a charge and its mirror image with the calculated dipole, takes out the repulsion of the hole's periodic images. Charges are Bader's, from critic2, and count the hole's own. They're only a rough guide to a shift, since a hole makes its atom's basin swell, and the border between two atoms of one element moves easily. So a species' gain of Bader electrons overstates what the hole draws from the slab, most of all where its atom is bonded to the surface. A bond here is a distance within about 0.4 Å of the sum of two covalent radii.", "scale": "The calculation gives only differences, so each functional is made to match one measured line of each element, which no shift depends on: Cl 2p3/2 at 207.39 eV in HCl gas (as given by Beach, 1985); Ru 3d5/2 at 280 eV from the Fermi level in ruthenium (as given by the X-Ray Data Booklet).", "known_errors": "Our lab check was on faces of metals, clean and with atoms or small molecules. r²SCAN missed 19 measured shifts of the substrate's own top atoms by 0.07 eV on average, or 20% of their mean size (RPBE by 0.06 eV and PBEsol by 0.06 eV), and by 0.1 at most, and had the right sign in 15 of the 15 of 0.2 eV or more. It missed 34 binding energies by 0.20 eV on average, or 0.05% (RPBE by 0.26 eV and PBEsol by 0.27 eV), and by 0.7 at most. In a change of those from one species or surface to another it missed by 0.29 eV, or 23% of the changes' mean size. That met our own marks. On the molecules by which we chose the PAW files, r²SCAN's shifts differed on average from those of all-electron PySCF, whose whole core relaxes, by 0.09 eV for Cl (3%; 7 molecules; 0.03 eV in the final-state part alone) and 0.34 eV for Ru (5%; 3 molecules; 0.07 eV in the final-state part alone). In tests on Al, Cu or Ru, a line moved by 0.02 eV on average and 0.07 at most with the holes twice as far apart, at the same coverage (6 holes, in PBEsol); by 0.01 eV on average and 0.02 at most with a finer k-mesh (6 holes, in PBEsol); by 0.04 eV on average and 0.14 at most with a cutoff of 600 eV and exact projectors (6 holes, in r²SCAN). At the top of a tall species the holes' distance moved one by 0.11 eV. No thicker slab of a metal was tested. No shift of a surface species from a free molecule was checked against measurements, and such a one also has the error of the face's vacuum level. The lines are for this coverage, and include the field of the species in the other cells. In three PBEsol tests outside metals, a quarter of the coverage moved a line by 0.14 to 0.37 eV, or 14 to 27% of the species' change to the vacuum level. A line also depends on its structure: bonds 0.02 Å shorter moved one molecule's Hf 4f by 0.22 eV.", "substrate": {"about": "Its own lines are of a hole in a supercell of 96 atoms of the bulk crystal, at the slab's calculated lattice. The scales' crystals have lattices of their own, so even a pure metal's line can differ a little from the one that sets its scale.", "binding_energy_eV": {"Ru 3d5/2": {"r²SCAN": 279.99, "RPBE": 280.0, "PBEsol": 279.99}}, "clean_face's_work_function_eV": {"r²SCAN": 5.05, "RPBE": 4.87, "PBEsol": 5.17}, "work_function_with_the_species_in_r²SCAN_eV": 4.99}, "lines": [{"line": "Cl 2p3/2", "atom": "Cl1", "which_is": "Cl, bonded to 3 Ru of the surface", "atoms_like_it_with_itself": 1, "bond_lengths_ang": {"surface Ru": [2.46, 2.47, 2.48]}, "height_over_the_clean_face's_outermost_heavy_atom_ang": 1.9, "binding_energy_eV": {"r²SCAN": 198.86, "RPBE": 198.94, "PBEsol": 198.98}, "shifts": [{"from": "free HCl's Cl bonded to H", "eV": {"r²SCAN": -3.48, "RPBE": -3.59, "PBEsol": -3.24}, "initial-state_part_in_r²SCAN_eV": 1.02, "final-state_part_in_r²SCAN_eV": -4.5}], "in_r²SCAN": {"bader_charge_without_and_with_the_hole_e": [-0.47, -0.03], "species'_gain_of_bader_electrons_with_the_hole": 0.56, "correction_for_the_hole's_images_already_included_eV": -0.01}}, {"line": "Ru 3d5/2", "atom": "Ru2", "which_is": "surface Ru bonded to 9 Ru, and to Cl of the species", "atoms_like_it_with_itself": 3, "bond_lengths_ang": {"Ru": "2.58 to 2.73", "species Cl": [2.46]}, "height_over_the_clean_face's_outermost_heavy_atom_ang": 0.0, "binding_energy_eV": {"r²SCAN": 279.73, "RPBE": 279.75, "PBEsol": 279.77}, "shifts": [{"from": "the substrate's own line", "eV": {"r²SCAN": -0.26, "RPBE": -0.25, "PBEsol": -0.22}, "initial-state_part_in_r²SCAN_eV": -0.21, "final-state_part_in_r²SCAN_eV": -0.05}], "in_r²SCAN": {"bader_charge_without_and_with_the_hole_e": [0.09, -0.2], "correction_for_the_hole's_images_already_included_eV": 0.0}}, {"line": "Ru 3d5/2", "atom": "Ru3", "which_is": "surface Ru bonded to H and 9 Ru", "atoms_like_it_with_itself": 3, "bond_lengths_ang": {"H": [1.9], "Ru": "2.57 to 2.74"}, "height_over_the_clean_face's_outermost_heavy_atom_ang": 0.0, "binding_energy_eV": {"r²SCAN": 279.68, "RPBE": 279.69, "PBEsol": 279.7}, "shifts": [{"from": "the substrate's own line", "eV": {"r²SCAN": -0.31, "RPBE": -0.31, "PBEsol": -0.3}, "initial-state_part_in_r²SCAN_eV": -0.24, "final-state_part_in_r²SCAN_eV": -0.07}], "in_r²SCAN": {"bader_charge_without_and_with_the_hole_e": [0.03, -0.26], "correction_for_the_hole's_images_already_included_eV": 0.0}}], "agreement_of_the_functionals": {"shifts_whose_sign_they_agree_on": 3, "shifts_whose_sign_they_disagree_on": 0, "their_mean_span": "0.14 eV, or 10% of the shifts' mean size"}, "clean_face's_top_atoms'_binding_energies_in_r²SCAN_eV": ["Ru bonded to 9 Ru, 0.0 Å deep: 279.65", "Ru bonded to 12 Ru, 2.0 Å deep: 280.16"], "structure": {"about": "In Å, with z along the outward normal. The atoms with lines are numbered, and the rest of the species and the slab's nearest atoms follow.", "cell_ang": [[10.788, 0.0, 0.0], [-5.394, 9.343, 0.0], [0.0, 0.0, 19.0]], "atoms": ["Cl1 0.00 0.00 0.00", "Ru2 -1.33 0.77 -1.93", "Ru3 -4.06 0.76 -1.92", "H -4.05 2.34 -0.85", "Ru 1.35 0.77 -1.92", "Ru 0.00 -1.56 -1.92", "Ru -5.38 1.54 -3.97", "Ru -1.35 -0.79 -3.98", "Ru -2.70 1.55 -3.97", "Ru 0.01 1.56 -3.98", "Ru -4.03 -0.79 -3.99", "Ru -5.39 -1.56 -1.93", "Ru -6.73 0.77 -1.93", "Ru -2.73 -1.58 -1.94", "Ru -5.40 3.12 -1.91", "Ru -2.69 3.13 -1.92", "Ru 0.01 3.15 -1.94"]}, "run_times": ["the ground state of a slab in VASP, in PBEsol and then RPBE and then r²SCAN (66 atoms): 2,167 s on 16 vCPUs (AMD EPYC).", "a core hole of a slab in VASP, in PBEsol and then RPBE and then r²SCAN, 3 runs (66 atoms): 992 to 1,864 s each on 16 vCPUs (AMD EPYC)."]}